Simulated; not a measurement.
{"formula": "Ti4SnC2", "space_group": "R-3m", "property": "optical response and colour of a metal", "method": {"name": "r²SCAN", "program": "dft", "known_error": "In our tests on 21 metals, its reflectance near 633 nm missed the measured one by 4 percentage points in the median, but by 19 to 28 in copper, TiN and AuAl₂, and in an earlier test by 38 in VN."}, "notes": ["The spectrum is that of independent particles, without local fields or spin–orbit coupling. The free electrons' damping isn't calculated, but taken as 0.1 eV. The transitions between bands are smeared by 0.1 eV, and their lifetimes, which would smooth peaks and dips, are left out.", "A reflectance is a flat surface's at normal incidence, and the colour is that of its mirror reflection in daylight. They and ε are means over polarisations. The film is free-standing and has that mean ε, and the sunlight is AM1.5G. The sphere is far smaller than the wavelength, and a value for a range is a mean over photon energy. The dip is the lowest clear local minimum from 390 to 750 nm, and its place is only rough.", "These are the figures of the magnetic order that is given, and can change much with that order. The plasma energy and colour can be far off if the moments are false.", "The lowest plasmon is taken as the first energy at which ε₁ rises through zero with an ε₂ under 2, or under 5 if that zero is sharp. The strongest peak of energy loss can lie far higher. Over 8 eV ε₁ often grazes zero, so the plasmon can be many eV wide, and another zero could have counted. Its energy hasn't been tested against measurement."], "caution": "The crystal's structure or ground state is in some doubt; see the notes after the results.", "structure": {"cell": {"a": 3.126, "c": 35.395}, "sites": [["Ti", "6c", 0, 0, 0.1308], ["Ti", "6c", 0, 0, 0.2662], ["Sn", "3a", 0, 0, 0], ["C", "6c", 0, 0, 0.4312]], "relaxed_in": "r²SCAN", "starting_structure": "a calculated one from the Alexandria database"}, "values": {"unscreened_plasma_energy_of_free_electrons_eV": 3.51, "least_unscreened_plasma_energy_over_polarisations_eV": 1.73, "polarisation_of_plasmon_and_onset": "across c", "lowest_plasmon_eV": 16.16, "interband_onset_eV": null, "reflectance_percent": {"450 nm": 46, "550 nm": 40, "633 nm": 46, "650 nm": 47}, "permittivity_at_633_nm": {"ε1": 1.7, "ε2": 14}, "dip_in_reflectance": {"wavelength_nm": 560, "reflectance_percent": 40}, "interband_ε2": {"0.5 eV": 52, "0.75 eV": 47, "1 eV": 36, "1.25 eV": 27, "1.5 eV": 21, "2 eV": 14, "3 eV": 17, "5 eV": 8.8}, "colour_CIELAB": {"L*": 71, "a*": 5, "b*": -5, "C*": 7}, "sunlight_absorbed_by_an_opaque_piece_percent": 47, "daylight_through_a_10_nm_film_percent": 33, "width_of_hyperbolic_range_eV": 0.0, "absorption_of_a_small_sphere_in_water_um2_per_um3": {"400 to 700 nm": 13, "700 to 1350 nm": 6.1}, "mean_interband_ε2_from_800_to_2500_nm": 36}, "ground_state": {"method": "r²SCAN", "program": "dft", "energy_above_hull_meV_per_atom": 71, "magnetic_order": "ferromagnetic", "kind_of_order_is_decided_in_this_method": false}, "notes_on_the_results": {"notes": ["The free electrons' plasma energy is 3.51 eV (4.1 across c and 1.7 along c). The plasmon is given for light polarised across c, where the crystal conducts best. That polarisation's ε₁ first rises through zero at 1.73 eV, but with an ε₂ of 19 that is too damped to count as a plasmon. The lowest zero that is sharp, or has little loss, is the plasmon at 16.16 eV.", "Up to 8 eV, the mean ε₂ of the transitions between bands has local peaks of 18 at 3.0 eV, 11 at 5.5 eV and 6.1 at 7.6 eV. For light polarised across c, the ε₂ of the transitions between bands is already over 1 at 0.3 eV, the lowest energy that is looked at, so no onset is given. A clear window, in which it stays under 1 just above the plasmon, is looked for only where the plasmon lies under 5 eV.", "At 633 nm, by axis, ε is 2.3 + 17i across c and 0.31 + 8.4i along c. Depending on the polarisation, it reflects 49% across c and 38% along c, a contrast of 11 points.", "Between 0.5 and 5 eV, a small sphere of it in water absorbs with its most prominent peak at 1.99 eV, where its cross-section for each volume is 14 μm² per μm³ and ε is 0.97 + 7.8i for the polarisation that absorbs most. By 5 eV that cross-section has risen further, to 60. The sphere's plasmon needs ε₁ near −3.5 and a small ε₂.", "From 3.94 eV to 4.60 eV, ε₁ is negative for one polarisation and positive for another, and that is the widest of several such stretches. But to count as hyperbolic it has to be larger in size than ε₂ in both, and no such range is 0.05 eV wide. Within that stretch it comes nearest at 4.21 eV, where ε is −3.2 + 16i across c and 3.3 + 17i along c.", "The remaining notes are on the crystal's structure and ground state.", "The magnetic order is undecided, since the lowest states are too close to rank with confidence. DFT often gives a metal weak moments that the real one lacks, so this one's may not be real."]}, "run_times": {"this_property": ["r²SCAN single point with independent-particle optics (7 atoms, 1,024 k-points, 88 bands, k·p interpolation between the k-points, spin-polarised): 1.7 min on 4 vCPUs (AMD EPYC)."]}}